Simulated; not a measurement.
{"formula": "Ba2AgO2F", "space_group": "R-3m", "property": "lattice thermal conductivity", "of": {"temperature_K": 600}, "method": {"name": "the phonons' Boltzmann equation with three-phonon, four-phonon and isotope scattering, and wave-like tunnelling between branches, on forces from r²SCAN", "program": "The DFT code, phono3py 4.13 and FourPhonon 1.3, with our own scripts for the force constants", "known_error": "In our tests near 300 K, some in PBEsol, crystals that were too anharmonic for this method or had imaginary modes came out at 0.3 to 4 times the measured value."}, "notes": ["The crystal is taken as perfectly ordered, and any mixing of its elements on one kind of site, as in a solid solution, would usually lower the conductivity, and greatly if their masses differ widely.", "Wavevectors q are in the reciprocal axes of the conventional cell.", "The remaining notes are on the crystal's structure and ground state.", "r²SCAN puts Cu's and Ag's filled d levels too high, so such a compound's gap is typically 0.8 to 1.5 eV too narrow, and can close."], "caution": "Some of these results are doubtful; see the notes after them.", "values": {"conductivity_W_per_m_K": null}, "structure": {"cell": {"a": 4.186, "c": 26.774}, "sites": [["Ag", "3a", 0, 0, 0], ["Ba", "6c", 0, 0, 0.2297], ["O", "6c", 0, 0, 0.0757], ["F", "3b", 0, 0, 0.5]], "relaxed_in": "r²SCAN", "starting_structure": "a calculated one from the Alexandria database"}, "ground_state": {"method": "r²SCAN", "program": "dft", "energy_above_hull_meV_per_atom": 50, "magnetic_order": "none"}, "notes_on_the_results": {"notes": ["The conductivity isn't settled, since in displacements as large as thermal motion's at 600 K the cubic forces are 32.0% of the harmonic ones, and we trust force constants of the lattice at rest only up to 30%. The fitted force constants give no imaginary phonon.", "Its phonons' widths are on average 19.5% of their frequencies, counting none as over 100%, where we trust this perturbation theory only up to 8%. Without four-phonon scattering, whose calculated rates are unsure once they are so high, the mean width would be 12.3%. The solution itself came to 0.77 W/(m K), as a mean over directions. That and the figures below may be far off, and count as no values. In our tests, crystals that were too anharmonic mostly came out at 0.4 to 0.9 times their measured conductivities, but CuI at 4 times. The force constants were fitted to the forces in 124 randomly displaced supercells, with Born charges found by perturbation theory with r²SCAN.", "By direction, the solution came to 0.67 W/(m K) in the plane of a and b, and 0.97 along c.", "The heat capacity is 1.79 MJ/(m³ K). In displacements as large as classical thermal motion's, the cubic forces are 32% of the harmonic ones. The strongest bonds set that figure, which says little of a loosely held atom. Over all the modes, most of which carry little heat, the phonons' widths are on average 19.5% of their frequencies, and would be 12.3% without four-phonon scattering. Four-phonon collisions make 28% of the scattering of those that carry the heat.", "Half of the heat is carried by phonons below 47 cm⁻¹, and nine tenths below 355, in a spectrum that reaches 584 and whose widest gap runs from 396 to 476. Half is carried by free paths of over 1.7 nm, in modes that hold 4.8% of the heat capacity. Half is carried by phonons that are faster than 1.6 km/s, and half by those that live longer than 0.93 ps. These medians follow whichever modes still carry the heat, so more scattering can raise them.", "By frequency, in steps of 50 cm⁻¹ from zero, the shares of the heat are 52, 22, 5, 1, 1, 1, 7 and 7%, with 4% above 400. By branch, counted from the lowest at each wavevector, the first 6 carry 24, 16, 16, 7, 8 and 2%, and the other 12 together 28%.", "These are the 8 modes with the largest shares of the heat on this mesh of 2,025 wavevectors, each with its number of equivalent wavevectors, its frequency, speed and lifetime, and their joint share: branch 1 at q = (1/15, 0, 0), ×6, 9 cm⁻¹, 1.6 km/s, 28 ps, 2.5%; branch 3 at q = (1/15, 0, 0), ×6, 23 cm⁻¹, 3.6 km/s, 4.6 ps, 2.1%; branch 3 at q = (0, 1/15, 1/3), ×6, 26 cm⁻¹, 3.5 km/s, 5.1 ps, 1.8%; branch 2 at q = (0, 0, 1/3), ×2, 7 cm⁻¹, 1.6 km/s, 73 ps, 1.5%; branch 1 at q = (0, 0, 1/3), ×2, 7 cm⁻¹, 1.6 km/s, 73 ps, 1.5%; branch 3 at q = (0, 0, 1/3), ×2, 13 cm⁻¹, 3.1 km/s, 18 ps, 1.4%; branch 2 at q = (1/15, 0, 1/3), ×6, 12 cm⁻¹, 1.6 km/s, 18 ps, 1.3%; branch 2 at q = (1/15, 0, 0), ×6, 10 cm⁻¹, 1.6 km/s, 11 ps, 1.0%. The modes nearest Γ also stand for the longer waves that the mesh misses, so their shares, and those of the lowest frequencies, depend on the mesh. The four-phonon rates are sampled at random, so the lifetime and share of a mode that is scattered mostly that way can be far off.", "It would be 27% higher without four-phonon scattering, the same with one isotope of each element, and the same by relaxation times, which treat every collision as resisting the flow. Tunnelling between modes gives 34% of it, or 0.26 W/(m K), which is left out of the shares of the heat above. Our own correction for the longest sound waves, which phono3py's mesh samples poorly, gives 4% of the conductivity. In grains of 100 nm, whose walls scatter every phonon, it is 0.74 W/(m K), or 96% as much. That includes 0.26 W/(m K) of tunnelling, which was calculated again with the walls' scattering added to the modes' widths. Of the heat in those grains, tunnelling aside, half is carried below 51 cm⁻¹ and nine tenths below 362, and the lowest three branches carry 53%. With tunnelling, the conductivity within such a grain is 0.65 W/(m K) along a, 0.65 along b and 0.91 along c. Tunnelling isn't calculated again for the mean values without four-phonon scattering and with one isotope of each element, but is held at 0.26 W/(m K).", "By the fitted force constants, the lowest optical mode at Γ is 46 cm⁻¹, moving the atoms mostly perpendicular to c, with 91% of its kinetic energy on Ba; and the lowest mode of the waves that double the cell, at q = (0, 1/2, 1), is 15 cm⁻¹, with 48% of its kinetic energy on Ba and 38% on Ag. Under 40 cm⁻¹ the fit can be off by tens of cm⁻¹, and can hide a weak instability. A mode can be low because its atoms are heavy, so these shares needn't show which atom is held most loosely.", "At 600 K its phonons are strongly damped. Heat then also shifts their frequencies, which is left out, and can change the value by a third or more.", "A separate calculation of its harmonic spectrum, by frozen waves, found no imaginary mode at its own wavevectors."]}, "run_times": {"this_property": ["Drawing of randomly displaced supercells: 1 s on 4 vCPUs (Intel Xeon).", "r²SCAN single point, 128 runs: from 7 s (18 atoms, 2×2×2 k-mesh) to 20 s (30 atoms, 2×2×2 k-mesh) on 4 vCPUs (AMD EPYC), summing to 27 min.", "r²SCAN DFPT permittivity and Born charges with their ground state (6 atoms, 100 k-points, further k-points of its own for the field's response): 12 s on 4 vCPUs (AMD EPYC).", "phono3py and FourPhonon, phonon Boltzmann transport with three-phonon scattering and randomly sampled four-phonon processes, after a fit of force constants to given forces (6 atoms, 2,025 three-phonon q-points): 2.6 min on 16 vCPUs (AMD EPYC).", "Together these used 2.5 vCPU-hours."]}}